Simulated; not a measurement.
{"formula": "La2Co2In", "space_group": "Cmmm", "property": "Bader charges", "method": {"name": "r²SCAN, with Bader's analysis of the density", "program": "our DFT code", "known_error": "In our tests on over 100 crystals, our DFT code's and VASP's mean charges of an element differed by 0.01 e in the median, and by about 0.3 e at most, in perchlorates, where our DFT code's match a calculation with all the electrons."}, "notes": ["A Bader charge is not an oxidation state: in a salt it's usually smaller, and in an alloy it also counts how the atoms share the space.", "Our own script averages the atoms' charges, and gives any maximum of the density on a bond between two like atoms of a non-metal or metalloid to those atoms.", "Electrons between the atoms, as in an electride, count as an atom's unless the density has a maximum there.", "The remaining notes are on the crystal's structure and ground state.", "r²SCAN puts the magnetic metals Cr, Fe and Co too low in energy beside many of their compounds, so one that has been made can seem unstable, most of all where that element is among its competing phases.", "r²SCAN can give a metal moments that are too large, or that the real one lacks, and can choose the wrong order."], "caution": "The crystal's structure or ground state is in some doubt; see the notes after the results.", "values": {"mean_charges_e": {"La": 1.3, "Co": -0.83, "In": -0.94}, "mean_basin_volumes_Å3": {"La": 23.8, "Co": 19.4, "In": 33.7}}, "structure": {"cell": {"a": 3.961, "b": 14.374, "c": 4.223}, "sites": [["La", "4i", 0, 0.1338, 0], ["Co", "4j", 0, 0.2878, 0.5], ["In", "2c", 0.5, 0, 0.5]], "relaxed_in": "r²SCAN", "starting_structure": "a calculated one from the Alexandria database"}, "ground_state": {"method": "r²SCAN", "program": "our DFT code", "energy_above_hull_meV_per_atom": 61, "magnetic_order": "antiferromagnetic"}, "notes_on_the_results": {"notes": ["The remaining notes are on the crystal's structure and ground state.", "Learned potentials relaxed some other structures of this formula and put them higher, and DFT didn't calculate them, so one may still be lower."]}, "run_times": {"this_property": ["Our DFT code, r²SCAN single point with Bader charges (10 atoms, 400 k-points, spin-polarised): 35 s on 16 vCPUs (AMD EPYC)."]}}